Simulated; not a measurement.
{"formula": "Y4TeSe5", "space_group": "C2/m", "property": "band gap", "method": {"name": "HSE06, without phonons or spin–orbit coupling, but for the values that name the coupling", "program": "dft", "known_error": "In our tests on 27 semiconductors to which it gave under 1 eV, HSE06 missed the measured gap by 0.2 eV on average."}, "notes": ["The change that spin–orbit coupling makes to the gap is from HSE06 made self-consistent with it.", "In our tests on 16 gaps under 4 eV, HSE06 with the coupling was 0.2 eV narrower than measured on average, and it can be 1 eV narrower in an ionic crystal.", "Coordinates of k are in the reciprocal axes of the conventional cell."], "structure": {"cell": {"a": 17.899, "b": 4.146, "c": 8.46, "beta": 107.97}, "sites": [["Y", "4i", 0.1863, 0, 0.1313], ["Y", "4i", 0.4922, 0, 0.7244], ["Te", "2a", 0, 0, 0], ["Se", "2c", 0, 0, 0.5], ["Se", "4i", 0.3324, 0, 0.66], ["Se", "4i", 0.341, 0, 0.1259]], "relaxed_in": "r²SCAN+rVV10", "starting_structure": "a calculated one from the Alexandria database"}, "values": {"band_gap_eV": 0.83, "gap_type": "direct", "valence_top_at": "Γ", "conduction_bottom_at": "Γ", "least_direct_gap_eV": 0.83, "band_gap_with_spin_orbit_eV": 0.72, "least_direct_gap_with_spin_orbit_eV": 0.72}, "ground_state": {"method": "r²SCAN+rVV10", "program": "dft", "energy_above_hull_meV_per_atom": 97, "band_gap_eV": 0.44, "band_gap_with_spin_orbit_eV": 0.35, "magnetic_order": "none"}, "notes_on_the_results": {"notes": ["The conduction bands are as low at the zone-boundary point k = (1, 0, 0), to within 0.01 eV.", "The coupling changes the ground state's gap by at most a third, and on average narrows its direct gaps by under a third of the least one, so the bands are taken not to be inverted by it."]}, "run_times": {"this_property": ["HSE06 single point with band energies, 3 runs (10 atoms): from 14 s (15 k-points, bands at 3 k-points) to 35 s (80 k-points, bands at 2 k-points) on 16 vCPUs, summing to 72 s.", "HSE06+SOC single point (10 atoms, 36 k-points): 4.5 min on 16 vCPUs (AMD EPYC).", "Together these used 91 vCPU-minutes."]}}